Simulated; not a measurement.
{"formula": "Sc2Hf6Zr", "space_group": "C2/m", "property": "Bader charges", "method": {"name": "r²SCAN, with Bader's analysis of the density", "program": "our DFT code", "known_error": "In our tests on over 100 crystals, our DFT code's and VASP's mean charges of an element differed by 0.01 e in the median, and by about 0.3 e at most, in perchlorates, where our DFT code's match a calculation with all the electrons."}, "notes": ["Sites are numbered by element in the order of the structure's list, and are given only where an element's atoms differ by 0.05 e or more.", "A Bader charge is not an oxidation state: in a salt it's usually smaller, and in an alloy it also counts how the atoms share the space.", "Our own script averages the atoms' charges, and gives any maximum of the density on a bond between two like atoms of a non-metal or metalloid to those atoms.", "Electrons between the atoms, as in an electride, count as an atom's unless the density has a maximum there.", "The values leave out spin–orbit coupling."], "values": {"mean_charges_e": {"Sc": 1.11, "Hf": -0.37, "Zr": -0.01}, "charges_of_unlike_sites_e": {"Hf1": -0.58, "Hf2": -0.03, "Hf3": -0.5}, "mean_basin_volumes_Å3": {"Sc": 14.3, "Hf": 25.6, "Zr": 24.1}}, "structure": {"cell": {"a": 15.4, "b": 3.207, "c": 10.666, "beta": 128.52}, "sites": [["Sc", "4i", 0.2941, 0, 0.921], ["Hf", "4i", 0.033, 0, 0.7358], ["Hf", "4i", 0.3301, 0, 0.6614], ["Hf", "4i", 0.3715, 0, 0.4108], ["Zr", "2a", 0, 0, 0]], "relaxed_in": "r²SCAN", "starting_structure": "a calculated one from the Alexandria database"}, "ground_state": {"method": "r²SCAN", "program": "our DFT code", "energy_above_hull_meV_per_atom": 40, "magnetic_order": "none"}, "run_times": {"this_property": ["Our DFT code, r²SCAN single point with Bader charges (9 atoms, 450 k-points): 28 s on 16 vCPUs (Intel Xeon)."]}}